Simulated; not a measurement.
{"formula": "Y2AuN", "space_group": "Cmcm", "property": "magnetic ground state among collinear orders", "method": {"name": "r²SCAN", "program": "dft", "known_error": "On metals with no moment on V to Ni or in an f shell in our tests, it told rightly whether a magnet has a net moment or is an antiferromagnet in 4 of 7, gave moments to 7 of 18 that have no magnetic order, and made weak magnets' moments several times too large. Its competing phases and elements may have used any of our builds. Put on one zero, their energies agreed within 0.13 meV per atom in nine of ten, but about one magnetic run in fifty ended in another state."}, "notes": ["The moments are spins alone, and a site's is that within a sphere whose radius is about 0.4 of its atom's shortest bond.", "A label such as Y1 counts that element's sites, in the structure's order.", "The values with spin–orbit coupling rest on a further run, with no atom moved and the spins started along c. All the others leave it out."], "caution": "Some of these results are doubtful; see the notes after them.", "structure": {"cell": {"a": 3.489, "b": 17.742, "c": 4.91}, "sites": [["Y", "4c", 0, 0.0967, 0.25], ["Y", "4c", 0, 0.2904, 0.25], ["Au", "4c", 0, 0.4573, 0.25], ["N", "4c", 0, 0.7004, 0.25]], "relaxed_in": "r²SCAN", "starting_structure": "a calculated one from the Alexandria database"}, "values": {"magnetic_order": "ferromagnetic", "kind_of_order_is_decided_in_this_method": false, "net_moment_μB_per_formula_unit": 0.47, "magnetisation_T": 0.072, "site_moments_μB": {"Y1": 0.05, "Y2": 0.06}, "spin_polarisation_at_fermi_level_percent": -35, "with_spin_orbit": {"net_spin_moment_μB_per_formula_unit": 0.39}, "without_it_on_the_same_k_points": {"net_spin_moment_μB_per_formula_unit": 0.38}, "list_of_orders": [{"order": "parallel spins", "energy_meV_per_magnetic_atom": 0}, {"order": "no moments", "energy_meV_per_magnetic_atom": 12.0}]}, "ground_state": {"method": "r²SCAN", "program": "dft", "energy_above_hull_meV_per_atom": 139}, "notes_on_the_results": {"notes": ["By their coarse meshes of k-points, the list's energies can be several meV off.", "The polarisation is averaged over about 0.1 eV, and is negative since it favours the minority spin.", "The magnetic order is undecided, since a rougher run with opposed spins, which are slight within the atomic spheres, ended near or below parallel spins and wasn't followed up. The values are for the lowest of the other states. The pairs that N bridges at over 140° are Y–N–Y at 4.90 Å (172 to 176°). DFT often gives a metal weak moments that the real one lacks, so this one's may not be real.", "No state is clearly lower than this one, of those found from eight collinear starts. The list's distances and energies, per Y, are from rougher runs with fewer k-points, on the structure relaxed from parallel spins. With the two compared states relaxed and with the full k-points, the best other state lies 4.9 meV per Y higher. Most of the moment lies outside the spheres of the atoms that count as magnetic, so these energies aren't couplings between those atoms' spins. One rougher run, whose opposed spins are slight within the atomic spheres, ended 3.6 meV per Y above parallel spins, and isn't counted among the other states. So parallel spins may lead by less or not at all."]}}